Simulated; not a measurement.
{"formula": "Sr3Ca2Au2", "space_group": "C2/m", "property": "electric field gradients and quadrupole couplings", "method": {"name": "r²SCAN", "program": "dft", "known_error": "In our tests on 74 crystals, 83 quadrupole couplings of various elements lay typically 10% from the measured ones, and within 25% four times in five, though small ones can be far off."}, "notes": ["The gradients are for atoms at rest. Vzz is the tensor's principal value of largest size. A coupling is the size of eQVzz/h, for the isotope's tabulated quadrupole moment Q (Stone, IAEA, INDC(NDS)-0833, 2021). A site's number counts its element's sites in the structure's order. The gradients are calculated with harder PAW data than usual, which can change the gradients at elements other than Au by about a tenth.", "Spin–orbit coupling is left out, which can move the gradients at and beside Au. In our tests it moved some heavy elements' by next to nothing, and Bi's in Bi₂Se₃ by over half."], "caution": "Some of these results are doubtful; see the notes after them.", "values": {"sites": {"Sr1": {"Vzz_1e21_V_per_m2": 6.97, "asymmetry": 0.19, "isotope": "87Sr", "quadrupole_coupling_size_MHz": 51.4, "highest_NQR_line_MHz": 8.54}, "Sr2": {"Vzz_1e21_V_per_m2": 1.77, "asymmetry": 0.35, "isotope": "87Sr", "quadrupole_coupling_size_MHz": 13.0, "highest_NQR_line_MHz": 2.15}, "Ca": {"Vzz_1e21_V_per_m2": 1.28, "asymmetry": 0.49, "isotope": "43Ca", "quadrupole_coupling_size_MHz": 1.26, "highest_NQR_line_MHz": 0.263}}}, "structure": {"cell": {"a": 13.965, "b": 4.208, "c": 9.326, "beta": 112.31}, "sites": [["Sr", "2a", 0, 0, 0], ["Sr", "4i", 0.1228, 0, 0.433], ["Ca", "4i", 0.3236, 0, 0.1731], ["Au", "4i", 0.3191, 0, 0.7918]], "relaxed_in": "r²SCAN", "starting_structure": "a calculated one from the Alexandria database"}, "ground_state": {"method": "r²SCAN", "program": "dft", "energy_above_hull_meV_per_atom": 28, "magnetic_order": "none"}, "notes_on_the_results": {"notes": ["By Löwdin's projections, Au's d orbitals hold 9.69 electrons, and dxy + dx²−y² − (dxz + dyz)/2 − dz² is 0.00, with z along the axis of Vzz. These counts move charge from anions to cations, so they compare only between sites with like neighbours, and to about 0.03 electron. A positive imbalance makes Vzz more positive, but uneven p orbitals, which aren't counted, often outweigh it.", "At Sr1, Sr2 and Ca, a coarser mesh of k-points may change the gradient by up to a quarter, or by 0.04 × 10²¹ V/m² where it is small.", "Where the asymmetry is near 1, Vzz's sign and axis say little."]}, "run_times": {"this_property": ["r²SCAN single point with electric field gradients, 2 runs (7 atoms, 800 eV cutoff): 36 s (800 k-points) and 77 s (1,760 k-points) on 16 vCPUs (AMD EPYC).", "r²SCAN single point (7 atoms, 441 k-points): 12 s on 16 vCPUs (AMD EPYC).", "Together these used 33 vCPU-minutes."]}}